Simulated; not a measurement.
{"case": "H as an interstitial at the interface of SiO₂ on Si(001), model with a dimer", "method": "The results below are calculated by density functional theory, and not measured. Each follows the name of its functional. The learned potential PET-MAD relaxed 330 starting structures. From its lowest, the roomiest holes and displacements of the best, r²SCAN in our DFT code (PAW, 500 eV, Gaussian smearing of 0.1 eV) relaxed 40 to 0.02 eV/Å on a shifted 3×3 k-mesh, and gave the listed sites' values on 6×6. The slab has a dipole correction. Its two ends are held, at the distance that PET-MAD's relaxation or else the clean cell gave, unless r²SCAN's stress across it was over 0.3 GPa and so reset that. HSE06, also in our DFT code, ran on the whole cell at r²SCAN's structures. Its value is its difference from r²SCAN on 3×3, added to r²SCAN's. Taking that on 2×2 instead moves the energies and shifts that are given by up to 0.02 eV. For the lower density, only each region's lowest site, and any undistorted rival of a distorted one, were relaxed again by r²SCAN in a wider cell, with spin where they had it and values on 3×3. The meshes leave a change of under about 0.03 eV between the densities unresolved. A site has spin only where a moment is given, but HSE06 also allows it on the others that have no wide gap. Nothing has spin–orbit coupling.", "check_against_measurements": "This method failed its check against measurements: at Si/SiO₂, r²SCAN missed six segregation energies from silicon's interior by 0.46 eV (root mean square), binding all five donors and acceptors 0.4 to 0.5 eV too weakly, and HSE06 did no better. Four energies that involve the oxide's interior put the dopant 2.5 to 4.6 eV too high there, and five potential steps missed measured changes in the band offset, mostly at unknown densities of dopant, by 1.06 eV, against 0.64 eV for guessing no change. No measurement tested the offsets themselves, which site is lowest, or any interface but SiO₂ on Si and on SiC.", "numerical_checks": "In 13 cases at insulators, r²SCAN single points in VASP came within 0.06 eV of our DFT code's for one segregation energy each and any shift, and a finer k-mesh moved those by up to 0.03 eV. A longer search found one lower site for that energy, of N by 0.18 eV, and a form of Se in Si that only a dense sheet can take.", "limits": "This is one ordered interface at 0 K, with one dopant atom in each cell. It has no steps, dislocations, vacancies, clusters or second phases, which can dominate a real sample, and nothing tests whether so much of the dopant would dissolve.", "interface": "Calculated figures here are r²SCAN's, unless another method is named. The slab has 29 Å of Si(001), at r²SCAN's lattice constant (a = 5.444 Å), under 14 Å of SiO₂. The oxide is one small network of SiO₄ tetrahedra, of about 2.2 g/cm³ on average, which stands in for the glass but repeats with the cell. The middle of its widest cage is about 2.9 Å from the nearest atom. No bond dangles, and hydrogen closes both outer faces. The cell has four Si atoms that bond both to O and to the semiconductor, with which they are counted. They lie in one plane, and of them two have one O neighbour and two have two O neighbours. One O atom bridges two of them. Two of them form a dimer. It is from 288 networks that were annealed by switching bonds under a model of springs. Of the denser ones with this bonding, the learned potential PET-MAD picked and annealed four of low energy, and r²SCAN's energies chose among those. A real interface has many local structures, and this is only one. It was relaxed in r²SCAN with its top free, and its outer atoms at both ends are held from then on. Two dozen coolings of 3 ps with PET-MAD, which began at 700 to 1900 K, all returned to it.", "definitions": "The segregation energy is that of the cell with H on the lowest site found at the interface, less that with it on the lowest found in one side's interior, both as an interstitial. It is negative where the dopant prefers the interface, which reaches from about 3.9 Å under the boundary to 4.0 Å over it. The boundary is the height at which Si, below, meets SiO₂. The energies in sites count from that lowest site at the interface. Every cell is neutral and has one dopant, so in an interior too the dopants form a sheet. Its carriers can pass to the other side, 1 to 2 nm away, so that reference isn't a bulk crystal's at a set Fermi level. The shift, or potential step, is the rise that the dopant gives to the bands of SiO₂ against those of Si, from the electrostatic potential at each side's deep atoms. H was also tried in place of O or Si, with DFT only where the potential put that near the lowest. Sites that replace different atoms are compared at the chemical potentials that the crystals Si and SiO₂ set, which is the oxygen-poor limit, with silica or germania in the quartz form.", "dopant_density_in_1e14_per_cm2": 1.69, "segregation_energy_eV": {"from the interior of Si": {"r2SCAN": -0.79, "HSE06": -0.84}, "from the interior of SiO₂": {"r2SCAN": null, "HSE06": null}}, "potential_step_eV": {"r2SCAN": -0.15, "HSE06": -0.16}, "lowest_site_at_the_interface": {"relaxed_in": "r2SCAN", "place": "the interface", "sort": "as an interstitial", "height_over_the_boundary_A": 0.0, "neighbours": "1 Si at 1.48 Å", "largest_move_of_another_atom_A": 1.0, "moment_muB": {"r2SCAN": 1.0}}, "partition_energy_eV": {"inside SiO₂ less inside Si": {"r2SCAN": null, "HSE06": null}}, "at_a_lower_density_in_r2SCAN": {"dopant_density_in_1e14_per_cm2": 0.84, "segregation_energy_eV": {"from the interior of Si": -0.69, "from the interior of SiO₂": null}, "potential_step_eV": -0.04, "neighbours_at_the_interface": "1 Si at 1.48 Å"}, "over_all_sorts_of_site_in_r2SCAN": {"lowest_sort": {"at the interface": "in place of O", "inside Si": "as an interstitial"}, "segregation_energy_eV": {"from the interior of Si": -0.79}, "potential_step_eV": -0.17}, "sites": [{"relaxed_in": "r2SCAN", "place": "the interior of Si", "sort": "as an interstitial", "height_over_the_boundary_A": -14.8, "neighbours": "2 Si at 1.61 Å", "counts_as_the_interface": false, "energy_eV": {"r2SCAN": 0.79, "HSE06": 0.84}}, {"relaxed_in": "r2SCAN", "place": "the interface", "sort": "as an interstitial", "height_over_the_boundary_A": -1.0, "neighbours": "2 Si at 1.56 to 1.83 Å", "counts_as_the_interface": true, "energy_eV": {"r2SCAN": 0.5}, "potential_step_eV": {"r2SCAN": -0.39}}, {"relaxed_in": "r2SCAN", "place": "the interface", "sort": "as an interstitial", "height_over_the_boundary_A": -0.6, "neighbours": "2 Si at 1.71 to 1.72 Å", "counts_as_the_interface": true, "energy_eV": {"r2SCAN": 0.25}, "potential_step_eV": {"r2SCAN": -0.65}}, {"relaxed_in": "r2SCAN", "place": "the interface", "sort": "as an interstitial", "height_over_the_boundary_A": -0.3, "neighbours": "1 Si at 1.51 Å", "largest_move_of_another_atom_A": 0.7, "moment_muB": {"r2SCAN": 1.0}, "counts_as_the_interface": true, "energy_eV": {"r2SCAN": 0.43}, "potential_step_eV": {"r2SCAN": 0.13}}, {"relaxed_in": "r2SCAN", "place": "the interface", "sort": "as an interstitial", "height_over_the_boundary_A": 0.0, "neighbours": "1 Si at 1.48 Å", "largest_move_of_another_atom_A": 1.0, "moment_muB": {"r2SCAN": 1.0}, "counts_as_the_interface": true, "energy_eV": {"r2SCAN": 0.0, "HSE06": 0.0}, "potential_step_eV": {"r2SCAN": -0.15, "HSE06": -0.16}}, {"relaxed_in": "r2SCAN", "place": "the interface", "sort": "in place of O", "height_over_the_boundary_A": 1.2, "neighbours": "1 Si at 1.47 Å", "replaces_atom": 141, "moved_off_that_site_A": 0.7, "moment_muB": {"r2SCAN": 1.0}, "counts_as_the_interface": true, "energy_eV": {"r2SCAN": 0.0, "HSE06": -0.07}, "potential_step_eV": {"r2SCAN": -0.17, "HSE06": -0.17}}, {"relaxed_in": "r2SCAN", "place": "the interior of SiO₂", "sort": "in place of O", "height_over_the_boundary_A": 6.8, "neighbours": "1 Si at 1.47 Å", "replaces_atom": 130, "moved_off_that_site_A": 0.7, "moment_muB": {"r2SCAN": 1.0}, "counts_as_the_interface": false, "energy_eV": {"r2SCAN": 1.29}, "raises_the_upper_ends_levels_against_the_lowers_by_eV": {"r2SCAN": 0.13}}, {"relaxed_in": "r2SCAN", "place": "the interior of SiO₂", "sort": "as an interstitial", "height_over_the_boundary_A": 7.6, "neighbours": "none within bonding distance", "moment_muB": {"r2SCAN": 1.0}, "counts_as_the_interface": false, "energy_eV": {"r2SCAN": 1.38}}, {"relaxed_in": "r2SCAN", "place": "the interior of SiO₂", "sort": "as an interstitial", "height_over_the_boundary_A": 7.7, "neighbours": "none within bonding distance", "moment_muB": {"r2SCAN": 1.0}, "counts_as_the_interface": false, "energy_eV": {"r2SCAN": 1.38, "HSE06": 1.35}}, {"relaxed_in": "r2SCAN", "place": "the interior of SiO₂", "sort": "in place of O", "height_over_the_boundary_A": 9.1, "neighbours": "1 Si at 1.47 Å", "replaces_atom": 152, "moved_off_that_site_A": 0.9, "moment_muB": {"r2SCAN": 1.0}, "counts_as_the_interface": false, "energy_eV": {"r2SCAN": 1.29}}], "change_in_an_electrons_potential_energy": {"about": "In r²SCAN, with the dopant on that lowest site: the median over the other atoms in slices of 4 Å, against the deep atoms of Si.", "height_over_the_boundary_A": [-29, -26, -22, -18, -14, -10, -6, -2, 2, 6, 10, 13], "eV": [0.0, 0.0, 0.0, 0.0, 0.0, 0.0, -0.02, -0.05, -0.1, -0.18, -0.15, -0.17]}, "why_null": ["For r²SCAN's segregation energy from SiO₂, HSE06's segregation energy from SiO₂, r²SCAN's partition energy, HSE06's partition energy and the lower density's energy from SiO₂: such values for the interior of SiO₂ missed measurements by 2.5 eV or more, so the calculated energies in the oxide are given only in sites."], "structures": {"about": "Cartesian positions in Å, both relaxed in r²SCAN. The doped one has the lowest site at the interface, and began from PET-MAD's relaxed structure. Atoms count from 1.", "cell": [[7.6995, 0.0, 0.0], [0.0, 7.6995, 0.0], [0.0, 0.0, 58.105]], "boundary_z": 36.54, "held_atoms": [81, 82, 83, 84, 85, 86, 87, 88, 89, 90, 91, 92, 93, 94, 95, 96, 98, 99, 109, 112, 116, 117, 118, 119, 120, 128, 148, 150, 154, 157], "clean": ["Si 3.830 1.263 35.809", "Si 3.922 6.500 35.862", "Si 7.615 1.590 35.903", "Si 0.097 6.150 36.073", "Si 5.727 1.867 34.569", "Si 5.851 5.806 34.713", "Si 1.895 1.874 34.628", "Si 1.983 5.842 34.683", "Si 5.769 3.874 33.346", "Si 5.833 7.651 33.209", "Si 1.900 7.689 33.209", "Si 1.948 3.868 33.367", "Si 3.854 3.864 31.965", "Si 3.865 7.675 31.903", "Si 0.016 7.686 31.830", "Si 0.014 3.861 31.989", "Si 3.871 1.935 30.589", "Si 3.849 5.754 30.554", "Si 0.018 1.961 30.566", "Si 0.008 5.734 30.543", "Si 5.786 1.942 29.212", "Si 5.777 5.752 29.196", "Si 1.948 1.938 29.214", "Si 1.933 5.751 29.187", "Si 5.779 3.843 27.824", "Si 5.786 0.001 27.861", "Si 1.934 0.001 27.857", "Si 1.942 3.838 27.823", "Si 3.860 3.843 26.462", "Si 3.860 0.000 26.494", "Si 0.009 0.000 26.492", "Si 0.010 3.842 26.474", "Si 3.859 1.914 25.115", "Si 3.860 5.779 25.120", "Si 0.007 1.916 25.118", "Si 0.010 5.775 25.125", "Si 5.783 1.917 23.755", "Si 5.785 5.775 23.761", "Si 1.932 1.917 23.757", "Si 1.933 5.776 23.761", "Si 5.782 3.848 22.401", "Si 5.784 7.695 22.393", "Si 1.931 7.696 22.394", "Si 1.932 3.848 22.402", "Si 3.857 3.848 21.040", "Si 3.857 7.696 21.035", "Si 0.007 7.696 21.033", "Si 0.007 3.848 21.040", "Si 3.856 1.923 19.677", "Si 3.856 5.771 19.675", "Si 0.006 1.924 19.676", "Si 0.006 5.770 19.675", "Si 5.780 1.924 18.315", "Si 5.780 5.772 18.315", "Si 1.931 1.924 18.315", "Si 1.931 5.772 18.314", "Si 5.779 3.848 16.953", "Si 5.779 7.698 16.955", "Si 1.930 7.698 16.955", "Si 1.930 3.848 16.953", "Si 3.854 3.848 15.593", "Si 3.854 7.698 15.594", "Si 0.004 7.698 15.594", "Si 0.004 3.848 15.593", "Si 3.853 1.923 14.232", "Si 3.853 5.774 14.233", "Si 0.003 1.923 14.233", "Si 0.003 5.774 14.233", "Si 5.778 1.924 12.872", "Si 5.778 5.774 12.872", "Si 1.928 1.924 12.872", "Si 1.928 5.774 12.872", "Si 5.777 3.849 11.512", "Si 5.777 7.699 11.512", "Si 1.927 7.699 11.512", "Si 1.927 3.849 11.512", "Si 3.851 3.850 10.153", "Si 3.851 7.699 10.153", "Si 0.002 7.699 10.153", "Si 0.002 3.850 10.153", "Si 3.850 1.925 8.796", "Si 3.850 5.775 8.796", "Si 0.000 1.925 8.796", "Si 0.000 5.775 8.796", "Si 5.775 1.925 7.435", "Si 5.775 5.775 7.435", "Si 1.925 1.925 7.435", "Si 1.925 5.775 7.435", "H 5.775 0.771 6.500", "H 5.775 3.079 6.500", "H 5.775 6.929 6.500", "H 5.775 4.621 6.500", "H 1.925 3.079 6.500", "H 1.925 0.771 6.500", "H 1.925 4.621 6.500", "H 1.925 6.929 6.500", "Si 1.109 3.950 45.165", "Si 5.437 2.076 50.558", "Si 6.949 4.697 50.034", "Si 6.083 6.039 40.873", "Si 1.454 1.525 43.105", "Si 0.910 3.079 47.998", "Si 0.794 5.236 39.064", "Si 4.507 4.910 42.997", "Si 0.337 2.248 38.774", "Si 6.511 1.343 41.305", "Si 6.026 1.675 47.496", "Si 2.618 6.668 44.415", "Si 4.145 6.074 49.707", "Si 3.233 1.539 38.738", "Si 3.758 6.263 38.941", "Si 2.687 3.305 50.398", "Si 4.495 6.831 46.813", "Si 5.667 4.126 45.659", "Si 3.756 2.657 41.415", "H 1.689 3.427 51.462", "H 5.934 0.977 51.385", "H 3.866 7.063 50.750", "H 0.195 5.395 50.906", "O 5.722 5.689 49.702", "O 1.626 0.108 43.859", "O 2.267 5.815 39.336", "O 0.057 1.557 42.300", "O 5.256 5.469 46.432", "O 1.645 3.619 46.664", "O 5.381 2.872 46.626", "O 0.824 3.659 39.358", "O 6.391 3.371 50.792", "O 7.639 1.843 47.582", "O 3.809 6.324 43.363", "O 2.680 1.639 42.053", "O 7.213 4.153 45.229", "O 4.766 4.022 44.323", "O 5.286 2.279 41.771", "O 5.909 5.144 42.211", "O 3.597 2.680 39.808", "O 7.659 0.040 36.420", "O 3.922 0.153 39.166", "O 1.478 2.738 44.167", "O 6.929 1.640 39.766", "O 3.807 1.986 37.297", "O 3.997 5.891 37.389", "O 3.793 6.695 48.260", "O 3.478 4.116 42.036", "O 7.508 5.894 40.150", "O 7.686 4.257 48.649", "O 0.274 5.459 37.543", "O 3.237 4.766 49.974", "O 4.905 5.593 39.848", "O 2.010 2.610 49.087", "O 5.631 0.280 46.811", "O 3.315 7.191 45.774", "O 7.456 2.463 37.278", "O 3.904 2.405 50.969", "O 5.945 7.550 41.372", "O 1.779 5.318 44.667", "O 5.423 1.689 48.990", "O 1.633 1.280 38.684"], "doped": ["Si 3.667 1.175 35.771", "Si 3.795 6.425 35.826", "Si 7.393 1.382 35.858", "Si 0.205 6.030 36.409", "Si 5.535 1.825 34.509", "Si 5.493 5.801 34.371", "Si 1.697 1.741 34.622", "Si 1.813 5.743 34.697", "Si 5.551 3.784 33.214", "Si 5.607 7.684 33.039", "Si 1.715 7.580 33.185", "Si 1.740 3.764 33.367", "Si 3.610 3.770 31.885", "Si 3.626 7.635 31.791", "Si -0.149 7.630 31.759", "Si -0.161 3.788 31.925", "Si 3.635 1.879 30.470", "Si 3.653 5.682 30.488", "Si -0.148 1.900 30.486", "Si -0.166 5.670 30.481", "Si 5.601 1.880 29.150", "Si 5.596 5.686 29.139", "Si 1.744 1.891 29.087", "Si 1.750 5.695 29.107", "Si 5.612 3.783 27.757", "Si 5.616 -0.061 27.798", "Si 1.759 -0.060 27.766", "Si 1.766 3.799 27.723", "Si 3.702 3.795 26.384", "Si 3.700 -0.054 26.419", "Si -0.165 -0.057 26.412", "Si -0.164 3.797 26.387", "Si 3.713 1.864 25.041", "Si 3.716 5.731 25.041", "Si -0.145 1.866 25.041", "Si -0.148 5.728 25.038", "Si 5.639 1.874 23.676", "Si 5.638 5.734 23.672", "Si 1.790 1.873 23.684", "Si 1.790 5.732 23.685", "Si 5.655 3.805 22.320", "Si 5.656 7.656 22.310", "Si 1.806 7.654 22.318", "Si 1.807 3.805 22.327", "Si 3.735 3.811 20.961", "Si 3.735 7.662 20.955", "Si -0.111 7.661 20.955", "Si -0.111 3.811 20.962", "Si 3.752 1.890 19.597", "Si 3.753 5.737 19.598", "Si -0.094 1.891 19.598", "Si -0.095 5.737 19.598", "Si 5.685 1.896 18.239", "Si 5.684 5.744 18.238", "Si 1.834 1.897 18.236", "Si 1.835 5.744 18.236", "Si 5.702 3.822 16.877", "Si 5.702 7.672 16.879", "Si 1.852 7.672 16.877", "Si 1.852 3.823 16.875", "Si 3.783 3.829 15.516", "Si 3.783 7.679 15.517", "Si -0.067 7.679 15.517", "Si -0.067 3.829 15.516", "Si 3.801 1.906 14.156", "Si 3.801 5.757 14.156", "Si -0.050 1.906 14.156", "Si -0.050 5.756 14.156", "Si 5.731 1.913 12.796", "Si 5.731 5.763 12.795", "Si 1.881 1.913 12.796", "Si 1.881 5.763 12.796", "Si 5.748 3.840 11.436", "Si 5.748 7.690 11.436", "Si 1.898 7.690 11.436", "Si 1.898 3.840 11.436", "Si 3.828 3.848 10.077", "Si 3.828 7.698 10.077", "Si -0.021 7.698 10.077", "Si -0.021 3.848 10.077", "Si 3.850 1.925 8.720", "Si 3.850 5.775 8.720", "Si 0.000 1.925 8.720", "Si 0.000 5.775 8.720", "Si 5.775 1.925 7.359", "Si 5.775 5.775 7.359", "Si 1.925 1.925 7.359", "Si 1.925 5.775 7.359", "H 5.775 0.771 6.425", "H 5.775 3.079 6.425", "H 5.775 6.929 6.425", "H 5.775 4.621 6.425", "H 1.925 3.079 6.425", "H 1.925 0.771 6.425", "H 1.925 4.621 6.425", "H 1.925 6.929 6.425", "Si 1.185 3.962 45.193", "Si 5.437 2.076 50.558", "Si 6.949 4.697 50.034", "Si 6.454 5.967 40.795", "Si 1.528 1.549 43.171", "Si 0.920 3.098 48.004", "Si 1.246 5.233 39.163", "Si 4.603 4.947 42.938", "Si 0.457 2.272 38.694", "Si 6.704 1.407 41.305", "Si 6.045 1.670 47.497", "Si 2.688 6.661 44.397", "Si 4.145 6.074 49.707", "Si 3.272 1.437 38.744", "Si 4.050 6.177 38.927", "Si 2.687 3.305 50.398", "Si 4.569 6.797 46.822", "Si 5.733 4.113 45.646", "Si 3.848 2.562 41.411", "H 1.689 3.427 51.462", "H 5.934 0.977 51.385", "H 3.866 7.063 50.750", "H 0.195 5.395 50.906", "O 5.722 5.689 49.702", "O 1.696 0.123 43.901", "O 2.741 5.573 39.649", "O 0.084 1.630 42.472", "O 5.343 5.432 46.473", "O 1.692 3.663 46.705", "O 5.403 2.835 46.575", "O 1.172 3.707 38.675", "O 6.391 3.371 50.792", "O 7.655 1.865 47.579", "O 3.817 6.320 43.279", "O 2.685 1.648 42.048", "O 7.283 4.110 45.226", "O 4.864 4.090 44.286", "O 5.307 2.013 41.823", "O 5.999 5.280 42.188", "O 3.703 2.570 39.803", "O 7.202 -0.212 36.188", "O 4.043 0.079 39.134", "O 1.641 2.752 44.234", "O 7.153 2.154 39.944", "O 3.720 1.890 37.263", "O 4.026 5.821 37.349", "O 3.812 6.678 48.246", "O 3.673 4.059 41.969", "O 7.916 5.433 40.388", "O 7.687 4.267 48.650", "O 0.905 6.161 37.885", "O 3.237 4.766 49.974", "O 5.392 5.605 39.621", "O 2.010 2.610 49.087", "O 5.698 0.249 46.844", "O 3.438 7.155 45.734", "O 7.339 2.126 37.311", "O 3.904 2.405 50.969", "O 6.529 7.549 40.994", "O 1.827 5.333 44.676", "O 5.423 1.689 48.990", "O 1.663 1.187 38.794", "H 6.873 4.969 36.519"]}, "run_times": ["r²SCAN relaxation in our DFT code, 56 runs (158 to 317 atoms): 87 to 1,473 s each on 16 vCPUs (AMD EPYC).", "search of the dopant's sites with the learned potential PET-MAD (158 atoms): 678 s on 16 vCPUs (Intel Xeon).", "r²SCAN single point in our DFT code, 19 runs (2 to 317 atoms): 4 to 304 s each on 16 vCPUs (AMD EPYC, Intel Xeon).", "r²SCAN single point in our DFT code, 10 runs (158 to 317 atoms): 248 to 350 s each on 32 vCPUs (AMD EPYC).", "HSE06 single point in our DFT code, 8 runs (2 to 159 atoms): 7 to 383 s each on 16 vCPUs (AMD EPYC).", "HSE06 single point in our DFT code, 4 runs (158 to 159 atoms): 258 to 422 s each on 32 vCPUs (AMD EPYC).", "r²SCAN relaxation in our DFT code, 2 runs (317 atoms): 283 to 488 s each on 32 vCPUs (AMD EPYC).", "r²SCAN band edges of a bulk crystal in our DFT code, 2 runs (2 atoms): 4 to 5 s each on 16 vCPUs (AMD EPYC).", "HSE06 band edges of a bulk crystal in our DFT code (2 atoms): 6 s on 16 vCPUs (AMD EPYC)."]}